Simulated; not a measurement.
{"formula": "AuGaS2", "space_group": "I-42d", "property": "refractive index and optical absorption", "method": {"name": "r²SCAN by independent particles, moved to HSE06's gap, without excitons, local fields, phonons or spin–orbit coupling", "program": "dft", "known_error": "In our tests on 54 crystals with direct gaps over 1.2 eV, it missed the refractive index measured below the gap by 3% on average, while Abbe numbers were about a quarter too high, and absorption near the edge was often only half the measured."}, "notes": ["The onsets share the error of HSE06's gap. In our tests on 150 semiconductors to which it gave 1 to 4 eV, HSE06 missed the measured gap by 0.3 eV on average, and was up to about 1 eV too narrow in ionic ones.", "The remaining notes are on the crystal's structure and ground state.", "The ground state's two gaps alone don't show whether spin–orbit coupling has inverted the bands.", "With spin–orbit coupling a gap in r²SCAN is usually too narrow, unless the bands are inverted, so it needn't be nearer the real one than the gap without."], "caution": "Some of these results are doubtful; see the notes after them.", "structure": {"cell": {"a": 5.652, "c": 10.593}, "sites": [["Au", "4a", 0, 0, 0], ["Ga", "4b", 0, 0, 0.5], ["S", "8d", 0.2821, 0.25, 0.125]], "relaxed_in": "r²SCAN", "starting_structure": "a calculated one from the Alexandria database"}, "values": {"refractive_index_at_long_wavelengths": 2.82, "electronic_permittivity": 7.94, "refractive_index_at_589_nm": 2.97, "refractive_index_at_589_nm_by_polarisation": {"across c": 3.03, "along c": 2.83}, "birefringence_at_long_wavelengths": 0.051, "birefringence_at_589_nm": 0.201, "abbe_number": null, "onset_of_direct_absorption_at_1_per_μm_eV": 1.08, "onset_above_band_gap_eV": 0.07, "onset_of_direct_absorption_at_10_per_μm_eV": 2.61, "direct_absorption_at_589_nm_per_μm": 6.6, "efficiency_of_an_ideal_solar_cell_0.5_μm_thick_by_direct_absorption_percent": 28.7}, "ground_state": {"method": "r²SCAN", "program": "dft", "energy_above_hull_meV_per_atom": 107, "magnetic_order": "none"}, "notes_on_the_results": {"notes": ["Every transition is moved up by 0.65 eV, which makes the least direct gap 1.01 eV, as in HSE06. That is also its band gap.", "The transition across r²SCAN's least direct gap, at Γ, is allowed: its Kane energy 2|p|²/m is 1.63 eV, as a mean over polarisations (0.00 across c and 4.9 along c).", "Some polarisation reaches 1 per μm at 1.02 eV, and at 1.33 eV all of them do, a spread of 0.31 eV. By axis, it is first reached at 1.33 eV across c and 1.02 eV along c.", "Up to 8 eV, the mean ε₂, smoothed by 0.1 eV, has peaks of 5.7 at 3.3 eV, 6.9 at 4.2 eV, 7.9 at 5.6 eV and 8.5 at 7.2 eV.", "Light of 589 nm lies above the direct gap, so the index there is the real part of a complex one, which we haven't tested and which can change fast with the wavelength. The mean index rises by 0.0874 from 656 to 486 nm, for an Abbe number of 22.5, which doesn't count, since the crystal absorbs at or near those wavelengths.", "Sunlight (AM1.5G) offers 47.5 mA/cm² above the band gap of 1.01 eV, of which a film 500 nm thick on a mirror, with no reflection at its front, absorbs 43.3. With only the radiative loss of a perfect absorber with that gap, a film's efficiency would be 28.7%. That is as uncertain as the absorption near the edge.", "The shift exceeds the gap that it corrects, so the strength of the absorption near the edge is uncertain. If p, d or f levels of Au form a band edge, spin–orbit coupling mixes them, which can shrink the spread between polarisations.", "Spin–orbit coupling, which is left out, narrows the least direct gap by 0.12 eV, and may move the onsets by as much.", "The remaining notes are on the crystal's structure and ground state.", "Another structure of this formula, one built by analogy with a form of AgGaS₂, in space group Cc, lies 73 meV per atom below the crystal.", "In r²SCAN, a gap as narrow as this crystal's is often half the real one, or less."]}, "run_times": {"this_property": ["HSE06 single point with band energies (8 atoms, 5×5×5 k-mesh, bands at 1 k-point): 28 s on 16 vCPUs (Intel Xeon).", "r²SCAN single point with independent-particle optics (8 atoms, 200 k-points, 100-point k-mesh for the optics, 77 bands, k·p interpolation between the k-points): 57 s on 4 vCPUs (Intel Xeon).", "r²SCAN single point with independent-particle optics (8 atoms, 200 k-points, 1 k-point for the optics, 11 empty bands): 31 s on 4 vCPUs (Intel Xeon).", "Together these used 13 vCPU-minutes."]}}